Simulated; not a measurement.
{"formula": "La3AgGeS7", "space_group": "P6_3", "property": "effective masses", "method": {"name": "r²SCAN without spin–orbit coupling or phonons, as the bare bands' conductivity masses, averaged over each edge's carriers at 300 K", "program": "The DFT code and BoltzTraP2 26.3.1", "known_error": "In our tests against HSE06 with spin–orbit coupling, r²SCAN's mean masses were 8% off for the electrons of 12 semiconductors and 13% off for the holes of nine, which were mostly too light."}, "notes": ["A carrier's mass is the harmonic mean over directions.", "The distance to the next band is the least at one k-point, among the states within 0.1 eV of the edge.", "Coordinates of k are in the reciprocal axes of the conventional cell.", "The remaining notes are on the crystal's structure and ground state.", "r²SCAN puts Cu's and Ag's filled d levels too high, so such a compound's gap is typically 0.6 to 1.1 eV too narrow, and can close."], "values": {"electron_mass_mₑ": 1.2, "electron_masses_by_direction_mₑ": {"in the ab plane": 1.9, "along c": 0.73}, "electron_density_of_states_mass_mₑ": 1.9, "effective_density_of_conduction_states_at_300_K_per_cm3": 6.7e+19, "conduction_bottom_at": "K", "distance_to_the_next_conduction_band_eV": 0.27, "hole_mass_mₑ": 1.7, "hole_masses_by_direction_mₑ": {"in the ab plane": 1.3, "along c": 4.7}, "hole_density_of_states_mass_mₑ": 2.6, "effective_density_of_valence_states_at_300_K_per_cm3": 1e+20, "valence_top_at": "near k = (0, 0, 0.19)", "distance_to_the_next_valence_band_eV": 0.0}, "structure": {"cell": {"a": 10.502, "c": 5.877}, "sites": [["Ag", "2a", 0, 0, 0], ["La", "6c", 0.1238, 0.359, 0.0424], ["Ge", "2b", "1/3", "2/3", 0.6284], ["S", "2b", "1/3", "2/3", 0.2566], ["S", "6c", 0.0908, 0.2646, 0.5275], ["S", "6c", 0.1114, 0.5892, 0.7787]], "relaxed_in": "r²SCAN", "starting_structure": "a calculated one from the Materials Project"}, "ground_state": {"method": "r²SCAN", "program": "dft", "energy_above_hull_meV_per_atom": 0, "magnetic_order": "none"}, "run_times": {"this_property": ["r²SCAN single point with band energies, 6 runs (24 atoms, 36 k-points): from 22 s (bands at 16 k-points) to 2.2 min (bands at 320 k-points) on 16 vCPUs (AMD EPYC), summing to 8.1 min.", "r²SCAN single point with band energies (24 atoms, 36 k-points, bands at 1 k-point): 28 s on 4 vCPUs (AMD EPYC).", "BoltzTraP2, band interpolation and Boltzmann transport (24 atoms, 8 bands, 399 irreducible k-points): 11 s on 4 vCPUs (AMD EPYC).", "Together these used 2.2 vCPU-hours."]}}